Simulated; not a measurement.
{"material": "β-AlGaO₃/β-Ga₂O₃ on β-Ga₂O₃(010)", "family": "junctions of β-Ga₂O₃'s alloys", "design": {"substrate": "beta-Ga2O3", "face": "010", "first": "beta-AlGaO3", "second": "beta-Ga2O3"}, "junction": "β-AlGaO₃/β-Ga₂O₃ on β-Ga₂O₃(010)", "structure": "β-gallia", "substrate": "β-Ga₂O₃", "face": "(010)", "method": {"program": "dft", "version": "0.2.0 for most permittivities and relaxations of superlattices", "settings": "PAW at 520 eV. Each layer is relaxed in r²SCAN as a strained bulk crystal. Its band edges are those of a dielectric-dependent hybrid, which is PBE0 with its share of exact exchange set once to the inverse of the layer's electronic permittivity in r²SCAN. r²SCAN adds the shifts from a finer k-mesh and from spin–orbit coupling. The potentials at the atoms of an r²SCAN superlattice line up the two layers, whose middles are held while the interfaces relax, and the barriers are the mean of its two interfaces'."}, "check_against_measurements": {"summary": "The barrier for electrons was compared with 10 measured junctions of β-(Al,Ga)₂O₃ on β-Ga₂O₃ (Bhuiyan et al., 2020, 2021 and 2023; Wakabayashi et al., 2018), each a valence offset from photoemission plus measured gaps, with up to 52% Al, which was rounded to eighths. Its mean error was 0.07 eV in a value and 0.12 eV in a change between two junctions, but nine of the ten come from one laboratory and are uncertain by 0.15 to 0.2 eV, and four are on (100), which isn't offered here since its calculated value depends by up to 0.2 eV on where the alloy's cell is cut. The barrier for holes, on which the type of alignment rests, failed its check, and the face's effect, alloys with In or more Al, other substrates and the gaps are unchecked.", "properties": {"barrier for electrons": {"bar": "met", "least_change_taken_as_resolved": "0.2 eV"}}, "failed": {"barrier for holes": "an error in a change of 0.133 eV, against a bar of 0.06 and 0.125 for predicting no change"}}, "warnings": "An alloy is one small ordered cell, the interfaces are undoped, and the atoms don't vibrate. Whether a layer could be grown, or would relax its strain, separate or take another structure, is untested.", "definitions": "The barrier for electrons is the second layer's conduction edge less the first's, and that for holes is the first's valence edge less the second's. Of the four methods, the last is the result, and the only one that the check against measurements speaks of. The substrate only sets the lattice in the plane. Strain is positive under tension, against a lattice that in an alloy is interpolated linearly between calculated ones.", "barriers_from_the_first_layer_into_the_second_eV": {"r²SCAN": {"electrons": -0.972, "holes": 0.258}, "HSE06": {"electrons": -0.927, "holes": 0.216}, "dielectric-dependent hybrid": {"electrons": -1.058, "holes": -0.017}, "that hybrid with spin–orbit coupling": {"electrons": -1.058, "holes": -0.017}}, "calculated_alignment": "between straddling and staggered, as one barrier is under 0.1 eV", "layers": [{"material": "β-AlGaO₃", "is_an_ordered_model_of_an_alloy": true, "strains_along_the_cell_vectors_in_the_plane_percent": [1.66, 1.85], "principal_strains_in_the_plane_percent": [1.64, 1.93], "strain_along_the_growth_percent": -1.58, "mean_bonds_A": {"Al–O": 1.942, "Ga–O in tetrahedra": 1.854}, "electronic_permittivity_r2scan": 3.37, "share_of_exact_exchange": 0.297, "orbitals_of_the_edges_r2scan": {"valence": {"O 2p": 0.981, "Ga 4p": 0.008}, "conduction": {"O 2s": 0.3, "O 2p": 0.061, "Al 3s": 0.198, "Ga 4s": 0.422, "Ga 4p": 0.018}}, "gap_eV": {"r²SCAN": 3.737, "HSE06": 4.881, "dielectric-dependent hybrid": 6.115, "that hybrid with spin–orbit coupling": 6.116}, "structure_before_relaxing_A": {"symbols": ["O", "O", "O", "O", "O", "O", "O", "O", "O", "O", "O", "O", "Al", "Al", "Al", "Al", "Ga", "Ga", "Ga", "Ga"], "cell": [[5.809, 0.0, 0.0], [-2.925066, 11.899769, 0.0], [0.0, 0.0, 2.942612]], "positions": [[0.156354, 1.963462, 0.0], [2.764431, 2.05866, 0.0], [0.04208, 5.902285, 0.0], [2.841854, 5.997484, 0.0], [0.119503, 9.841109, 0.0], [2.72758, 9.936307, 0.0], [4.304387, 0.047599, 1.471306], [1.582036, 3.891225, 1.471306], [4.190113, 3.986423, 1.471306], [-1.306179, 7.913346, 1.471306], [1.301898, 8.008545, 1.471306], [-1.420453, 11.85217, 1.471306], [2.990452, 4.045922, 0.0], [-0.106518, 7.853848, 0.0], [1.356015, 1.903963, 1.471306], [1.527919, 9.995806, 1.471306], [4.354899, 1.070979, 0.0], [-1.470965, 10.82879, 0.0], [-0.008432, 4.878905, 1.471306], [2.892366, 7.020864, 1.471306]]}, "structure_after_relaxing_A": {"symbols": ["O", "O", "O", "O", "O", "O", "O", "O", "O", "O", "O", "O", "Al", "Al", "Al", "Al", "Ga", "Ga", "Ga", "Ga"], "cell": [[5.809, 0.0, 0.0], [-2.925066, 11.899769, 0.0], [0.0, 0.0, 2.927117]], "positions": [[0.203395, 1.934882, 0.0], [2.757639, 2.091436, -0.0], [0.047462, 5.9645, 0.0], [2.836473, 5.935269, 0.0], [0.126295, 9.808333, 0.0], [2.680539, 9.964887, 0.0], [4.299005, -0.014615, 1.463558], [1.588828, 3.858448, 1.463558], [4.143072, 4.015002, 1.463558], [-1.259138, 7.884767, 1.463558], [1.295106, 8.041321, 1.463558], [-1.415071, 11.914385, 1.463558], [2.954693, 4.054115, 0.0], [-0.070759, 7.845654, -0.0], [1.391774, 1.89577, 1.463558], [1.49216, 10.003999, 1.463558], [4.36664, 1.090225, 0.0], [-1.482705, 10.809544, 0.0], [-0.020172, 4.85966, 1.463558], [2.904107, 7.040109, 1.463558]]}}, {"material": "β-Ga₂O₃", "is_an_ordered_model_of_an_alloy": false, "strains_along_the_cell_vectors_in_the_plane_percent": [0.0, 0.0], "principal_strains_in_the_plane_percent": [0.0, 0.0], "strain_along_the_growth_percent": -0.0, "mean_bonds_A": {"Ga–O": 1.998, "Ga–O in tetrahedra": 1.844}, "electronic_permittivity_r2scan": 3.77, "share_of_exact_exchange": 0.265, "orbitals_of_the_edges_r2scan": {"valence": {"O 2p": 0.986, "Ga 4p": 0.005, "Ga 3d": 0.007}, "conduction": {"O 2s": 0.318, "O 2p": 0.009, "Ga 4s": 0.66, "Ga 4p": 0.012}}, "gap_eV": {"r²SCAN": 3.023, "HSE06": 4.17, "dielectric-dependent hybrid": 5.04, "that hybrid with spin–orbit coupling": 5.041}, "structure_before_relaxing_A": {"symbols": ["O", "O", "O", "O", "O", "O", "O", "O", "O", "O", "O", "O", "Ga", "Ga", "Ga", "Ga", "Ga", "Ga", "Ga", "Ga"], "cell": [[5.809, 0.0, 0.0], [-2.925066, 11.899769, 0.0], [0.0, 0.0, 3.039]], "positions": [[0.156354, 1.963462, 0.0], [2.764431, 2.05866, 0.0], [0.04208, 5.902285, 0.0], [2.841854, 5.997484, 0.0], [0.119503, 9.841109, 0.0], [2.72758, 9.936307, 0.0], [4.304387, 0.047599, 1.5195], [1.582036, 3.891225, 1.5195], [4.190113, 3.986423, 1.5195], [-1.306179, 7.913346, 1.5195], [1.301898, 8.008545, 1.5195], [-1.420453, 11.85217, 1.5195], [2.990452, 4.045922, 0.0], [-0.106518, 7.853848, 0.0], [1.356015, 1.903963, 1.5195], [1.527919, 9.995806, 1.5195], [4.354899, 1.070979, 0.0], [-1.470965, 10.82879, 0.0], [-0.008432, 4.878905, 1.5195], [2.892366, 7.020864, 1.5195]]}, "structure_after_relaxing_A": {"symbols": ["O", "O", "O", "O", "O", "O", "O", "O", "O", "O", "O", "O", "Ga", "Ga", "Ga", "Ga", "Ga", "Ga", "Ga", "Ga"], "cell": [[5.809, 0.0, 0.0], [-2.925066, 11.899769, 0.0], [0.0, 0.0, 3.038931]], "positions": [[0.15384, 1.95406, 0.0], [2.766487, 2.062662, 0.0], [0.036774, 5.905395, 0.0], [2.84716, 5.994374, 0.0], [0.117447, 9.837107, 0.0], [2.730094, 9.945709, 0.0], [4.309693, 0.04449, 1.519465], [1.57998, 3.887223, 1.519465], [4.192627, 3.995825, 1.519465], [-1.308693, 7.903944, 1.519465], [1.303954, 8.012546, 1.519465], [-1.425759, 11.855279, 1.519465], [2.983887, 4.061075, 0.0], [-0.099953, 7.838694, 0.0], [1.36258, 1.88881, 1.519465], [1.521354, 10.01096, 1.519465], [4.352297, 1.077577, 0.0], [-1.468363, 10.822192, 0.0], [-0.00583, 4.872308, 1.519465], [2.889764, 7.027461, 1.519465]]}}], "superlattice": {"thicknesses_A": {"β-AlGaO₃": 10.2, "β-Ga₂O₃": 10.6}, "atoms_held": [2, 5, 9, 12, 16, 19, 22, 25, 29, 32, 36, 39, 44, 47, 50, 53, 58, 61, 64, 67, 71, 74, 78, 81, 85, 88, 93, 96, 100, 103, 107, 110, 113, 116, 121, 124, 127, 130, 135, 138], "structure_before_relaxing_A": {"symbols": ["O", "O", "O", "O", "O", "O", "O", "O", "O", "O", "O", "O", "O", "O", "O", "O", "O", "O", "O", "O", "O", "O", "O", "O", "O", "O", "O", "O", "O", "O", "O", "O", "O", "O", "O", "O", "O", "O", "O", "O", "O", "O", "Al", "Al", "Al", "Al", "Al", "Al", "Al", "Al", "Al", "Al", "Al", "Al", "Al", "Al", "Ga", "Ga", "Ga", "Ga", "Ga", "Ga", "Ga", "Ga", "Ga", "Ga", "Ga", "Ga", "Ga", "Ga", "O", "O", "O", "O", "O", "O", "O", "O", "O", "O", "O", "O", "O", "O", "O", "O", "O", "O", "O", "O", "O", "O", "O", "O", "O", "O", "O", "O", "O", "O", "O", "O", "O", "O", "O", "O", "O", "O", "O", "O", "O", "O", "Ga", "Ga", "Ga", "Ga", "Ga", "Ga", "Ga", "Ga", "Ga", "Ga", "Ga", "Ga", "Ga", "Ga", "Ga", "Ga", "Ga", "Ga", "Ga", "Ga", "Ga", "Ga", "Ga", "Ga", "Ga", "Ga", "Ga", "Ga"], "cell": [[5.809, 0.0, 0.0], [-2.925066, 11.899769, 0.0], [0.0, 0.0, 20.881168]], "positions": [[0.203395, 1.934882, 0.0], [0.203395, 1.934882, 2.927117], [0.203395, 1.934882, 5.854234], [0.203395, 1.934882, 8.781351], [2.757639, 2.091436, 2.927117], [2.757639, 2.091436, 5.854234], [2.757639, 2.091436, 8.781351], [0.047462, 5.9645, 0.0], [0.047462, 5.9645, 2.927117], [0.047462, 5.9645, 5.854234], [0.047462, 5.9645, 8.781351], [2.836473, 5.935269, 2.927117], [2.836473, 5.935269, 5.854234], [2.836473, 5.935269, 8.781351], [0.126295, 9.808333, 0.0], [0.126295, 9.808333, 2.927117], [0.126295, 9.808333, 5.854234], [0.126295, 9.808333, 8.781351], [2.680539, 9.964887, 2.927117], [2.680539, 9.964887, 5.854234], [2.680539, 9.964887, 8.781351], [1.373939, 11.885154, 1.463558], [1.373939, 11.885154, 4.390675], [1.373939, 11.885154, 7.317792], [1.588828, 3.858448, 1.463558], [1.588828, 3.858448, 4.390675], [1.588828, 3.858448, 7.317792], [1.588828, 3.858448, 10.244909], [4.143072, 4.015002, 1.463558], [4.143072, 4.015002, 4.390675], [4.143072, 4.015002, 7.317792], [-1.259138, 7.884767, 1.463558], [-1.259138, 7.884767, 4.390675], [-1.259138, 7.884767, 7.317792], [-1.259138, 7.884767, 10.244909], [1.295106, 8.041321, 1.463558], [1.295106, 8.041321, 4.390675], [1.295106, 8.041321, 7.317792], [1.509995, 0.014616, 1.463558], [1.509995, 0.014616, 4.390675], [1.509995, 0.014616, 7.317792], [1.509995, 0.014616, 10.244909], [2.954693, 4.054115, 0.0], [2.954693, 4.054115, 2.927117], [2.954693, 4.054115, 5.854234], [2.954693, 4.054115, 8.781351], [-0.070759, 7.845654, 2.927117], [-0.070759, 7.845654, 5.854234], [-0.070759, 7.845654, 8.781351], [1.391774, 1.89577, 1.463558], [1.391774, 1.89577, 4.390675], [1.391774, 1.89577, 7.317792], [1.49216, 10.003999, 1.463558], [1.49216, 10.003999, 4.390675], [1.49216, 10.003999, 7.317792], [1.49216, 10.003999, 10.244909], [4.36664, 1.090225, 0.0], [4.36664, 1.090225, 2.927117], [4.36664, 1.090225, 5.854234], [4.36664, 1.090225, 8.781351], [-1.482705, 10.809544, 2.927117], [-1.482705, 10.809544, 5.854234], [-1.482705, 10.809544, 8.781351], [-0.020172, 4.85966, 1.463558], [-0.020172, 4.85966, 4.390675], [-0.020172, 4.85966, 7.317792], [2.904107, 7.040109, 1.463558], [2.904107, 7.040109, 4.390675], [2.904107, 7.040109, 7.317792], [2.904107, 7.040109, 10.244909], [0.15384, 1.95406, 11.764375], [0.15384, 1.95406, 14.803306], [0.15384, 1.95406, 17.842237], [2.766487, 2.062662, 11.764375], [2.766487, 2.062662, 14.803306], [2.766487, 2.062662, 17.842237], [2.766487, 2.062662, 0.0], [0.036774, 5.905395, 11.764375], [0.036774, 5.905395, 14.803306], [0.036774, 5.905395, 17.842237], [2.84716, 5.994374, 11.764375], [2.84716, 5.994374, 14.803306], [2.84716, 5.994374, 17.842237], [2.84716, 5.994374, 0.0], [0.117447, 9.837107, 11.764375], [0.117447, 9.837107, 14.803306], [0.117447, 9.837107, 17.842237], [2.730094, 9.945709, 11.764375], [2.730094, 9.945709, 14.803306], [2.730094, 9.945709, 17.842237], [2.730094, 9.945709, 0.0], [4.309693, 0.04449, 10.244909], [4.309693, 0.04449, 13.28384], [4.309693, 0.04449, 16.322771], [4.309693, 0.04449, 19.361702], [1.57998, 3.887223, 13.28384], [1.57998, 3.887223, 16.322771], [1.57998, 3.887223, 19.361702], [4.192627, 3.995825, 10.244909], [4.192627, 3.995825, 13.28384], [4.192627, 3.995825, 16.322771], [4.192627, 3.995825, 19.361702], [-1.308693, 7.903944, 13.28384], [-1.308693, 7.903944, 16.322771], [-1.308693, 7.903944, 19.361702], [1.303954, 8.012546, 10.244909], [1.303954, 8.012546, 13.28384], [1.303954, 8.012546, 16.322771], [1.303954, 8.012546, 19.361702], [-1.425759, 11.855279, 13.28384], [-1.425759, 11.855279, 16.322771], [-1.425759, 11.855279, 19.361702], [2.983887, 4.061075, 11.764375], [2.983887, 4.061075, 14.803306], [2.983887, 4.061075, 17.842237], [-0.099953, 7.838694, 11.764375], [-0.099953, 7.838694, 14.803306], [-0.099953, 7.838694, 17.842237], [-0.099953, 7.838694, 0.0], [1.36258, 1.88881, 10.244909], [1.36258, 1.88881, 13.28384], [1.36258, 1.88881, 16.322771], [1.36258, 1.88881, 19.361702], [1.521354, 10.01096, 13.28384], [1.521354, 10.01096, 16.322771], [1.521354, 10.01096, 19.361702], [4.352297, 1.077577, 11.764375], [4.352297, 1.077577, 14.803306], [4.352297, 1.077577, 17.842237], [-1.468363, 10.822192, 11.764375], [-1.468363, 10.822192, 14.803306], [-1.468363, 10.822192, 17.842237], [-1.468363, 10.822192, 0.0], [-0.00583, 4.872308, 10.244909], [-0.00583, 4.872308, 13.28384], [-0.00583, 4.872308, 16.322771], [-0.00583, 4.872308, 19.361702], [2.889764, 7.027461, 13.28384], [2.889764, 7.027461, 16.322771], [2.889764, 7.027461, 19.361702]]}, "structure_after_relaxing_A": {"symbols": ["O", "O", "O", "O", "O", "O", "O", "O", "O", "O", "O", "O", "O", "O", "O", "O", "O", "O", "O", "O", "O", "O", "O", "O", "O", "O", "O", "O", "O", "O", "O", "O", "O", "O", "O", "O", "O", "O", "O", "O", "O", "O", "Al", "Al", "Al", "Al", "Al", "Al", "Al", "Al", "Al", "Al", "Al", "Al", "Al", "Al", "Ga", "Ga", "Ga", "Ga", "Ga", "Ga", "Ga", "Ga", "Ga", "Ga", "Ga", "Ga", "Ga", "Ga", "O", "O", "O", "O", "O", "O", "O", "O", "O", "O", "O", "O", "O", "O", "O", "O", "O", "O", "O", "O", "O", "O", "O", "O", "O", "O", "O", "O", "O", "O", "O", "O", "O", "O", "O", "O", "O", "O", "O", "O", "O", "O", "Ga", "Ga", "Ga", "Ga", "Ga", "Ga", "Ga", "Ga", "Ga", "Ga", "Ga", "Ga", "Ga", "Ga", "Ga", "Ga", "Ga", "Ga", "Ga", "Ga", "Ga", "Ga", "Ga", "Ga", "Ga", "Ga", "Ga", "Ga"], "cell": [[5.809, 0.0, 0.0], [-2.925066, 11.899769, 0.0], [0.0, 0.0, 20.881168]], "positions": [[0.182087, 1.941157, 0.028746], [0.204166, 1.933121, 2.92767], [0.203395, 1.934882, 5.854234], [0.169486, 1.934358, 8.734862], [2.759279, 2.090506, 2.927663], [2.757639, 2.091436, 5.854234], [2.772302, 2.096477, 8.744616], [0.040181, 5.910147, -0.037747], [0.045621, 5.956303, 2.916969], [0.047462, 5.9645, 5.854234], [0.052918, 5.973077, 8.794751], [2.827449, 5.92816, 2.928121], [2.836472, 5.935269, 5.854234], [2.838129, 5.937781, 8.797433], [0.127609, 9.844765, 0.018814], [0.126831, 9.813159, 2.929528], [0.126295, 9.808333, 5.854234], [0.125991, 9.808594, 8.785819], [2.680949, 9.981511, 2.931906], [2.680539, 9.964887, 5.854234], [2.669581, 9.972986, 8.786249], [1.375596, 11.887666, 1.447476], [1.373939, 11.885154, 4.390675], [1.364916, 11.878044, 7.316788], [1.588524, 3.85871, 1.45909], [1.588828, 3.858448, 4.390675], [1.589364, 3.863275, 7.315381], [1.590142, 3.894881, 10.226095], [4.132114, 4.023102, 1.45866], [4.143072, 4.015002, 4.390675], [4.143482, 4.031627, 7.313003], [-1.293047, 7.884243, 1.510047], [-1.259138, 7.884767, 4.390675], [-1.258367, 7.883005, 7.317239], [-1.280446, 7.891042, 10.216163], [1.309769, 8.046362, 1.500293], [1.295106, 8.041321, 4.390675], [1.296746, 8.04039, 7.317246], [1.515451, 0.023193, 1.450158], [1.509995, 0.014616, 4.390675], [1.508154, 0.006418, 7.32794], [1.502714, -0.039737, 10.282656], [2.954895, 4.053326, -0.012667], [2.953264, 4.053569, 2.928527], [2.954693, 4.054115, 5.854234], [2.958478, 4.057706, 8.772474], [-0.068161, 7.842261, 2.937305], [-0.070759, 7.845654, 5.854234], [-0.065371, 7.850346, 8.776709], [1.397162, 1.900462, 1.4682], [1.391774, 1.89577, 4.390675], [1.394372, 1.892376, 7.307604], [1.495945, 10.00759, 1.472435], [1.49216, 10.003999, 4.390675], [1.490731, 10.003454, 7.316382], [1.492362, 10.003211, 10.257576], [4.356087, 1.09334, -0.018681], [4.368415, 1.084633, 2.920523], [4.36664, 1.090225, 5.854234], [4.350194, 1.069226, 8.789907], [-1.479193, 10.81575, 2.919073], [-1.482705, 10.809544, 5.854234], [-1.487149, 10.793359, 8.789739], [-0.024616, 4.843474, 1.45517], [-0.020172, 4.85966, 4.390675], [-0.01666, 4.865866, 7.325836], [2.887661, 7.019111, 1.455002], [2.904107, 7.040109, 4.390675], [2.905882, 7.034518, 7.324386], [2.893554, 7.043225, 10.26359], [0.140217, 1.960665, 11.771385], [0.15384, 1.95406, 14.803306], [0.152918, 1.971682, 17.8465], [2.768328, 2.063862, 11.770818], [2.766487, 2.062662, 14.803306], [2.766137, 2.067285, 17.844816], [2.770843, 2.102016, 0.019646], [0.038472, 5.907574, 11.780692], [0.036774, 5.905395, 14.803306], [0.027932, 5.896227, 17.844208], [2.851111, 6.002619, 11.777371], [2.84716, 5.994374, 14.803306], [2.843513, 5.984128, 17.832268], [2.839901, 5.938136, -0.035591], [0.129193, 9.838695, 11.723593], [0.117447, 9.837107, 14.803306], [0.119415, 9.835105, 17.842845], [2.696914, 9.94655, 11.716009], [2.730094, 9.945709, 14.803306], [2.730174, 9.944978, 17.8421], [2.709146, 9.956802, 0.028834], [4.302434, -0.011748, 10.2805], [4.306046, 0.034243, 13.293809], [4.309693, 0.04449, 16.322771], [4.313644, 0.052735, 19.348706], [1.581948, 3.88522, 13.283232], [1.57998, 3.887223, 16.322771], [1.591726, 3.888811, 19.402484], [4.171679, 4.006918, 10.216075], [4.192707, 3.995094, 13.283977], [4.192627, 3.995825, 16.322771], [4.159447, 3.996666, 19.410068], [-1.309615, 7.921566, 13.279577], [-1.308693, 7.903944, 16.322771], [-1.322316, 7.910549, 19.354692], [1.30831, 8.051901, 10.225263], [1.303604, 8.017169, 13.281261], [1.303954, 8.012546, 16.322771], [1.305795, 8.013747, 19.355259], [-1.434601, 11.846112, 13.281869], [-1.425759, 11.855279, 16.322771], [-1.424061, 11.857458, 19.345385], [2.990326, 4.065258, 11.759349], [2.983887, 4.061075, 14.803306], [2.988956, 4.056566, 17.852935], [-0.099406, 7.840198, 11.756495], [-0.099953, 7.838694, 14.803306], [-0.101117, 7.836433, 17.844394], [-0.102046, 7.838487, -0.01609], [1.360487, 1.888603, 10.260999], [1.361416, 1.886548, 13.281683], [1.36258, 1.88881, 16.322771], [1.363127, 1.890314, 19.369582], [1.526423, 10.00645, 13.273142], [1.521354, 10.01096, 16.322771], [1.527793, 10.015143, 19.366728], [4.346849, 1.058565, 11.771953], [4.352297, 1.077577, 14.803306], [4.354942, 1.083493, 17.834721], [-1.482595, 10.797484, 11.772221], [-1.468363, 10.822192, 14.803306], [-1.466018, 10.815811, 17.835521], [-1.47639, 10.824649, -0.018754], [-0.013857, 4.874765, 10.263663], [-0.003485, 4.865927, 13.290556], [-0.00583, 4.872308, 16.322771], [-0.020062, 4.847599, 19.353856], [2.892409, 7.033377, 13.291356], [2.889764, 7.027461, 16.322771], [2.884316, 7.008449, 19.354124]]}}, "run_times": ["r²SCAN relaxation of a strained layer in the DFT code, 2 runs (20 atoms): 23 to 43 s each on 16 vCPUs (AMD EPYC, Intel Xeon).", "r²SCAN bands and permittivity of a strained layer in the DFT code, 2 runs (20 atoms): 193 to 545 s each on 16 vCPUs (AMD EPYC, Intel Xeon).", "r²SCAN, HSE06, dielectric-dependent hybrid and spin–orbit levels of a strained layer in the DFT code, 2 runs (20 atoms): 45 to 74 s each on 16 vCPUs (AMD EPYC).", "r²SCAN relaxation of the superlattice (140 atoms): 97 s on 16 vCPUs (AMD EPYC)."]}